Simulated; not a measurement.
{"formula": "Hf6NbBi2", "space_group": "P-62m", "property": "orbital make-up of the electronic states", "method": {"name": "r²SCAN, with Löwdin's projections of the states", "program": "our DFT code", "known_error": "In our tests on 61 crystals, our DFT code and VASP agreed within 0.05 eV on a centre and 1 point on a share nine times in ten, but another choice of orbitals often changes a share by 10 to 60% of itself, and typically moves a centre by 0.1 eV, or by 0.3 for an early metal's d and 0.7 for a metal's p."}, "notes": ["Our DFT code projects the states on free atoms' orbitals, made orthogonal by Löwdin's method, and our own script averages over energy, so counts and shares are approximate.", "A shell's centre is the mean energy of the middle 80% of its filled states, over all its element's atoms, and its marks are the means around their 10% and 90% points. Its count includes its share of the bonds, so a formally empty shell has one too.", "Energies are from the Fermi level, and states are counted down to −17 eV. A shell may have gaps between its marks, so its centre is a mean and needn't be a level. Weight in a distant band can pull a mark far out, and the centre too.", "Densities of states are of both spins, and are converged to about 5%, except beside narrow peaks and in dips. Those at the Fermi level are averaged over about 0.1 eV, so beside a steep edge they take in its tail.", "The rest of the states lies in shells that aren't named, such as most elements' outer s, or in no orbital, as between the atoms. Most metals' empty p shells aren't projected on, so their neighbours' counts and shares take in part of that weight.", "These states are calculated without spin–orbit coupling, which would split Bi 6p and Hf 5d."], "structure": {"cell": {"a": 7.899, "c": 3.763}, "sites": [["Hf", "3f", 0.3869, 0, 0], ["Hf", "3g", 0.7523, 0, 0.5], ["Nb", "1a", 0, 0, 0], ["Bi", "2d", "1/3", "2/3", 0.5]], "relaxed_in": "r²SCAN", "starting_structure": "a calculated one from the Alexandria database"}, "values": {"filled_shells": {"Hf 5d": {"electrons_per_atom": 3.0, "centre_eV": -1.9, "lower_mark_eV": -4.8, "upper_mark_eV": -0.4}, "Nb 4d": {"electrons_per_atom": 4.5, "centre_eV": -2.04, "lower_mark_eV": -3.2, "upper_mark_eV": -0.8}, "Bi 6s": {"electrons_per_atom": 1.5, "centre_eV": -12.03, "lower_mark_eV": -12.7, "upper_mark_eV": -9.3}, "Bi 6p": {"electrons_per_atom": 3.6, "centre_eV": -3.81, "lower_mark_eV": -5.7, "upper_mark_eV": -1.6}}, "states_at_the_fermi_level_per_eV_per_atom": 0.78, "mean_states_per_eV_per_atom_in_ranges_from_the_fermi_level": {"−1.5 to 0 eV": 0.81, "−0.3 to 0 eV": 0.71, "0 to 0.3 eV": 0.63, "0 to 1.5 eV": 0.75}, "shares_at_the_fermi_level_percent": {"Hf 5d": 77, "Nb 4d": 11, "Bi 6p": 3, "the rest": 9}, "states_at_the_fermi_level_per_eV_per_atom_of_its_element": {"Hf 5d": 0.9, "Nb 4d": 0.79, "Bi 6s": 0.007, "Bi 6p": 0.11}}, "ground_state": {"method": "r²SCAN", "program": "our DFT code", "energy_above_hull_meV_per_atom": 47, "magnetic_order": "none"}, "notes_on_the_results": {"notes": ["Within 1.5 eV of the Fermi level the density of states, per eV and atom and averaged over about 0.1 eV, is highest (1.25) at −1.10 eV. It stays above half of that from −1.43 to −0.43 eV. Within 1.5 eV of the Fermi level it is lowest (0.46) at the lower end of that range."]}, "run_times": {"this_property": ["Our DFT code, r²SCAN single point with density of states (9 atoms, 250 k-points, 1,800-point k-mesh for the density of states): 26 s on 16 vCPUs (AMD EPYC)."]}}